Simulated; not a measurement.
{"series": "Wet etching by acetic acid, with 3 further water molecules: Si–OSi(OH)₃, with OH or F on the centre", "what_changes": "the number of F groups on the centre", "about": "These values are gathered from the members' own records, and the series may have further members that aren't given here. A pair of members is compared in the methods that have both. The methods disagree on it if two put it in opposite orders, each by more than any stated margin, and it's otherwise too close to tell if one is within that margin. Signs are counted likewise. A percentage is null where the mean size is within the margin. Agreement between methods doesn't show that they're right.", "quantities": [{"quantity": "the free-energy barrier at 25 °C, in kJ/mol, as the largest rise from the separate reactants, their complex or an intermediate", "methods_and_checks": ["Each cluster is a free molecule, whose name gives the bond that breaks after a dash, or as atoms 1 and 2 of its SMILES, and one step's rate isn't a film's etch rate. The functionals' values are def2-TZVPD single points by PySCF 2.15.1, in SMD water unless another continuum is named, on B3LYP-D4's structures, which a learned potential proposed, and with B3LYP-D4's vibrations. Any CCSD(T) is Psi4 1.11's DLPNO, with MP2's correction to the basis limit and ωB97M-V's solvation. The separate reactants are the cluster alone, and the etchant with its waters, each at 1 mol/L but for water, which is pure. Every method's barrier is along the path whose top is the lowest found by ωB97M-V, though it may start from a minimum beside that path, and every method's highest free energy is on that same path, which needn't be the lowest by the other methods. These calculations missed their check against measurements. ωB97M-V's barriers are 13 kJ/mol (17%) off on average for molecules in water, and order 49 of 53 clearly different pairs rightly, but its differences are about as far off as the measured ones are large. Against films' etch rates it's 27 kJ/mol (30%) off for Si, Ge and their compounds, and 44 (54%) too low for metals' oxides. It orders only 24 of 35 clear pairs of films rightly, and wrongly makes nitride faster than silica in dilute HF, and Ge slower than Si in H₂O₂."], "members": [{"member": "Si(OH)₃–OSi(OH)₃", "note": "Associative.", "ωB97M-V": 72.8, "PBE0-D3(BJ)": 73.2, "r²SCAN-D4": 68.8, "LC-ωPBE-D3(BJ)": 77.2, "ωB97M-V in C-PCM": 71.6}, {"member": "Si(OH)₂F–OSi(OH)₃", "note": "Associative.", "ωB97M-V": 70.9, "PBE0-D3(BJ)": 77.5, "r²SCAN-D4": 71.4, "LC-ωPBE-D3(BJ)": 76.9, "ωB97M-V in C-PCM": 78.0}, {"member": "SiF₃–OSi(OH)₃", "note": "Associative.", "ωB97M-V": 48.8, "PBE0-D3(BJ)": 53.8, "r²SCAN-D4": 41.7, "LC-ωPBE-D3(BJ)": 49.9, "ωB97M-V in C-PCM": 61.9}], "agreement": {"margin": 4.0, "all methods": {"on_each_member's_sign": {"agree": 3, "disagree": 0}, "on_each_pair's_order": {"agree": 2, "disagree": 0, "too_close_to_tell": 1}}, "PBE0-D3(BJ) against ωB97M-V": {"on_each_member's_sign": {"agree": 3, "disagree": 0}, "on_each_pair's_order": {"agree": 2, "disagree": 0, "too_close_to_tell": 1}, "mean_difference": 4.0, "mean_absolute_difference_as_percent_of_the_mean_size": 6.2, "mean_absolute_difference_in_changes_between_members_as_percent_of_their_mean_size": 25.8}, "r²SCAN-D4 against ωB97M-V": {"on_each_member's_sign": {"agree": 3, "disagree": 0}, "on_each_pair's_order": {"agree": 2, "disagree": 0, "too_close_to_tell": 1}, "mean_difference": -3.53, "mean_absolute_difference_as_percent_of_the_mean_size": 6.0, "mean_absolute_difference_in_changes_between_members_as_percent_of_their_mean_size": 31.7}, "LC-ωPBE-D3(BJ) against ωB97M-V": {"on_each_member's_sign": {"agree": 3, "disagree": 0}, "on_each_pair's_order": {"agree": 2, "disagree": 0, "too_close_to_tell": 1}, "mean_difference": 3.83, "mean_absolute_difference_as_percent_of_the_mean_size": 6.0, "mean_absolute_difference_in_changes_between_members_as_percent_of_their_mean_size": 20.4}, "ωB97M-V in C-PCM against ωB97M-V": {"on_each_member's_sign": {"agree": 3, "disagree": 0}, "on_each_pair's_order": {"agree": 2, "disagree": 0, "too_close_to_tell": 1}, "mean_difference": 6.33, "mean_absolute_difference_as_percent_of_the_mean_size": 11.1, "mean_absolute_difference_in_changes_between_members_as_percent_of_their_mean_size": 59.6}}}, {"quantity": "the path's highest free energy above the separate reactants at 25 °C, in kJ/mol", "methods_and_checks": ["Each cluster is a free molecule, whose name gives the bond that breaks after a dash, or as atoms 1 and 2 of its SMILES, and one step's rate isn't a film's etch rate. The functionals' values are def2-TZVPD single points by PySCF 2.15.1, in SMD water unless another continuum is named, on B3LYP-D4's structures, which a learned potential proposed, and with B3LYP-D4's vibrations. Any CCSD(T) is Psi4 1.11's DLPNO, with MP2's correction to the basis limit and ωB97M-V's solvation. The separate reactants are the cluster alone, and the etchant with its waters, each at 1 mol/L but for water, which is pure. Every method's barrier is along the path whose top is the lowest found by ωB97M-V, though it may start from a minimum beside that path, and every method's highest free energy is on that same path, which needn't be the lowest by the other methods. These calculations missed their check against measurements. ωB97M-V's barriers are 13 kJ/mol (17%) off on average for molecules in water, and order 49 of 53 clearly different pairs rightly, but its differences are about as far off as the measured ones are large. Against films' etch rates it's 27 kJ/mol (30%) off for Si, Ge and their compounds, and 44 (54%) too low for metals' oxides. It orders only 24 of 35 clear pairs of films rightly, and wrongly makes nitride faster than silica in dilute HF, and Ge slower than Si in H₂O₂."], "members": [{"member": "Si(OH)₃–OSi(OH)₃", "ωB97M-V": 72.8, "PBE0-D3(BJ)": 72.6, "r²SCAN-D4": 68.5, "LC-ωPBE-D3(BJ)": 77.2, "ωB97M-V in C-PCM": 71.6}, {"member": "Si(OH)₂F–OSi(OH)₃", "ωB97M-V": 70.9, "PBE0-D3(BJ)": 75.6, "r²SCAN-D4": 70.1, "LC-ωPBE-D3(BJ)": 76.9, "ωB97M-V in C-PCM": 78.0}, {"member": "SiF₃–OSi(OH)₃", "ωB97M-V": 48.8, "PBE0-D3(BJ)": 53.8, "r²SCAN-D4": 41.7, "LC-ωPBE-D3(BJ)": 49.9, "ωB97M-V in C-PCM": 61.9}], "agreement": {"margin": 4.0, "all methods": {"on_each_member's_sign": {"agree": 3, "disagree": 0}, "on_each_pair's_order": {"agree": 2, "disagree": 0, "too_close_to_tell": 1}}, "PBE0-D3(BJ) against ωB97M-V": {"on_each_member's_sign": {"agree": 3, "disagree": 0}, "on_each_pair's_order": {"agree": 2, "disagree": 0, "too_close_to_tell": 1}, "mean_difference": 3.17, "mean_absolute_difference_as_percent_of_the_mean_size": 5.1, "mean_absolute_difference_in_changes_between_members_as_percent_of_their_mean_size": 21.7}, "r²SCAN-D4 against ωB97M-V": {"on_each_member's_sign": {"agree": 3, "disagree": 0}, "on_each_pair's_order": {"agree": 2, "disagree": 0, "too_close_to_tell": 1}, "mean_difference": -4.07, "mean_absolute_difference_as_percent_of_the_mean_size": 6.3, "mean_absolute_difference_in_changes_between_members_as_percent_of_their_mean_size": 26.2}, "LC-ωPBE-D3(BJ) against ωB97M-V": {"on_each_member's_sign": {"agree": 3, "disagree": 0}, "on_each_pair's_order": {"agree": 2, "disagree": 0, "too_close_to_tell": 1}, "mean_difference": 3.83, "mean_absolute_difference_as_percent_of_the_mean_size": 6.0, "mean_absolute_difference_in_changes_between_members_as_percent_of_their_mean_size": 20.4}, "ωB97M-V in C-PCM against ωB97M-V": {"on_each_member's_sign": {"agree": 3, "disagree": 0}, "on_each_pair's_order": {"agree": 2, "disagree": 0, "too_close_to_tell": 1}, "mean_difference": 6.33, "mean_absolute_difference_as_percent_of_the_mean_size": 11.1, "mean_absolute_difference_in_changes_between_members_as_percent_of_their_mean_size": 59.6}}}, {"quantity": "the free energy of the whole reaction with the neutral reagent, between separate molecules with no explicit water at 25 °C, in kJ/mol", "methods_and_checks": ["Each cluster is a free molecule, whose name gives the bond that breaks after a dash, or as atoms 1 and 2 of its SMILES, and one step's rate isn't a film's etch rate. The functionals' values are def2-TZVPD single points by PySCF 2.15.1, in SMD water unless another continuum is named, on B3LYP-D4's structures, which a learned potential proposed, and with B3LYP-D4's vibrations. Any CCSD(T) is Psi4 1.11's DLPNO, with MP2's correction to the basis limit and ωB97M-V's solvation. The separate reactants are the cluster alone, and the etchant with its waters, each at 1 mol/L but for water, which is pure.", "Against eight measured equilibria, ωB97M-V's net reactions are 28 kJ/mol (109%) too favourable for the four in which HF replaces a borate's OH, and 6 (47%) off on average for the rest."], "members": [{"member": "Si(OH)₃–OSi(OH)₃", "ωB97M-V": 23.3, "PBE0-D3(BJ)": 25.1, "r²SCAN-D4": 23.9, "LC-ωPBE-D3(BJ)": 25.9, "CCSD(T)": 24.3, "ωB97M-V in C-PCM": 24.3}, {"member": "Si(OH)₂F–OSi(OH)₃", "ωB97M-V": 29.6, "PBE0-D3(BJ)": 31.5, "r²SCAN-D4": 30.0, "LC-ωPBE-D3(BJ)": 32.5, "CCSD(T)": 30.3, "ωB97M-V in C-PCM": 30.8}, {"member": "SiF₃–OSi(OH)₃", "ωB97M-V": 39.1, "PBE0-D3(BJ)": 41.7, "r²SCAN-D4": 39.7, "LC-ωPBE-D3(BJ)": 42.9, "CCSD(T)": 39.7, "ωB97M-V in C-PCM": 40.5}], "agreement": {"margin": 4.0, "all methods": {"on_each_member's_sign": {"agree": 3, "disagree": 0}, "on_each_pair's_order": {"agree": 3, "disagree": 0}}, "PBE0-D3(BJ) against ωB97M-V": {"on_each_member's_sign": {"agree": 3, "disagree": 0}, "on_each_pair's_order": {"agree": 3, "disagree": 0}, "mean_difference": 2.1, "mean_absolute_difference_as_percent_of_the_mean_size": 6.8, "mean_absolute_difference_in_changes_between_members_as_percent_of_their_mean_size": 5.1}, "r²SCAN-D4 against ωB97M-V": {"on_each_member's_sign": {"agree": 3, "disagree": 0}, "on_each_pair's_order": {"agree": 3, "disagree": 0}, "mean_difference": 0.533, "mean_absolute_difference_as_percent_of_the_mean_size": 1.7, "mean_absolute_difference_in_changes_between_members_as_percent_of_their_mean_size": 1.3}, "LC-ωPBE-D3(BJ) against ωB97M-V": {"on_each_member's_sign": {"agree": 3, "disagree": 0}, "on_each_pair's_order": {"agree": 3, "disagree": 0}, "mean_difference": 3.1, "mean_absolute_difference_as_percent_of_the_mean_size": 10.1, "mean_absolute_difference_in_changes_between_members_as_percent_of_their_mean_size": 7.6}, "CCSD(T) against ωB97M-V": {"on_each_member's_sign": {"agree": 3, "disagree": 0}, "on_each_pair's_order": {"agree": 3, "disagree": 0}, "mean_difference": 0.767, "mean_absolute_difference_as_percent_of_the_mean_size": 2.5, "mean_absolute_difference_in_changes_between_members_as_percent_of_their_mean_size": 2.5}, "ωB97M-V in C-PCM against ωB97M-V": {"on_each_member's_sign": {"agree": 3, "disagree": 0}, "on_each_pair's_order": {"agree": 3, "disagree": 0}, "mean_difference": 1.2, "mean_absolute_difference_as_percent_of_the_mean_size": 3.9, "mean_absolute_difference_in_changes_between_members_as_percent_of_their_mean_size": 2.5}}}]}